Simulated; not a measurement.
{"formula": "YNiSn", "space_group": "Pnma", "property": "surface energy and work function", "of": {"face": "(1 0 0)", "termination": "Y, with NiSn at 1.29 Å beneath it as cut"}, "method": {"name": "r²SCAN on a slab", "program": "dft", "known_error": "In our r²SCAN tests, work functions were 0.2 eV too low on average and up to 0.7 (37 faces of 16 crystals), and five elements' mean surface energies within 21% of measurement; compounds' are untested."}, "notes": ["The slab has no spin, so any moment that Ni would take up at the face is left out.", "The surface stress is rough: in our test on one face of a metal, it went from 0.8 to 1.9 N/m with the mesh and the thickness.", "The cut parts a slightly buckled plane of atoms, and a face that ends in the whole plane can have very different values.", "The slab is bare and stoichiometric. A learned potential (PET-OMat) chose its cut and starting positions, from which r²SCAN relaxed it. A reconstruction may have been missed, and no other thickness was tried.", "The values leave out spin–orbit coupling."], "caution": "The crystal's structure or ground state is in some doubt; see the notes after the results.", "values": {"surface_energy_J_per_m2": 1.39, "work_function_eV": 2.61, "tensile_surface_stress_averaged_over_directions_N_per_m": 1.2, "outer_atoms_move_out_from_slab_middle_A": {"Y": -0.27}}, "structure": {"cell": {"a": 7.145, "b": 4.448, "c": 7.646}, "sites": [["Y", "4c", 0.0132, 0.25, 0.2029], ["Ni", "4c", 0.302, 0.25, 0.915], ["Sn", "4c", 0.1904, 0.25, 0.5871]], "relaxed_in": "r²SCAN", "starting_structure": "a measured one from the Crystallography Open Database", "slab": {"atoms": 24, "thickness_A": 14.3, "surface_cell": {"a": 4.45, "b": 7.65, "gamma": 90.0}}}, "ground_state": {"method": "r²SCAN", "program": "dft", "energy_above_hull_meV_per_atom": 0, "magnetic_order": "none"}, "notes_on_the_results": {"notes": ["The cut breaks 17.6 Y–Ni (3.29 Å), 17.6 Y–Sn (3.11 to 3.20 Å), 5.9 Ni–Sn (2.78 Å) and 5.9 Y–Y (3.64 Å) bonds per nm², for the two new faces together.", "The remaining notes are on the crystal's structure and ground state.", "Learned potentials relaxed some other structures of this formula and put them higher, and DFT didn't calculate them, so one may still be lower."]}, "run_times": {"this_property": ["The learned potential PET-OMat, first guess at the structure, which DFT may not use (12 atoms): 10 s on 4 vCPUs (AMD EPYC).", "The learned potential PET-OMat, screening and relaxations of candidate slabs, 3 runs (at most 112 atoms): from 33 s (1 face) to 2.3 min (13 faces) on 16 vCPUs, summing to 3.7 min.", "r²SCAN relaxation in a fixed cell, 2 runs (24 atoms, cell with vacuum, 5 steps): 23 s (36 k-points) and 28 s (45 k-points) on 16 vCPUs (AMD EPYC 9R45).", "r²SCAN single point (24 atoms, 78 k-points, cell with vacuum): 3 s on one H100 GPU.", "r²SCAN single point, 2 runs (12 atoms): 70 s (1,014 k-points) and 4.1 min (1,040 k-points) on 4 vCPUs.", "r²SCAN single point (24 atoms, 104 k-points, cell with vacuum): 84 s on 16 vCPUs (Intel Xeon).", "r²SCAN relaxation in a fixed cell (24 atoms, 54 k-points, cell with vacuum, 5 steps): 28 s on 16 vCPUs (AMD EPYC).", "r²SCAN single point, 2 runs: 11 s (12 atoms, 936 k-points) and 56 s (24 atoms, 104 k-points, cell with vacuum) on 16 vCPUs.", "Together these used 2.4 vCPU-hours and 3 s of an H100.", "These runs were for 3 cuts of its faces together."]}}